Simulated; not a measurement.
{"formula": "Mg2Ir2Si", "space_group": "Immm", "property": "orbital make-up of the electronic states", "method": {"name": "r²SCAN, with Löwdin's projections of the states", "program": "our DFT code", "known_error": "In our tests on 61 crystals, our DFT code and VASP agreed within 0.05 eV on a centre and 1 point on a share nine times in ten, but another choice of orbitals often changes a share by 10 to 60% of itself, and typically moves a centre by 0.1 eV, or by 0.3 for an early metal's d and 0.7 for a metal's p."}, "notes": ["Our DFT code projects the states on free atoms' orbitals, made orthogonal by Löwdin's method, and our own script averages over energy, so counts and shares are approximate.", "A shell's centre is the mean energy of the middle 80% of its filled states, over all its element's atoms, and its marks are the means around their 10% and 90% points. Its count includes its share of the bonds, so a formally empty shell has one too.", "Energies are from the Fermi level, and states are counted down to −12 eV, or −17 for Si 3p. A shell may have gaps between its marks, so its centre is a mean and needn't be a level. Weight in a distant band can pull a mark far out, and the centre too.", "Densities of states are of both spins, and are converged to about 5%, except beside narrow peaks and in dips. Those at the Fermi level are averaged over about 0.1 eV, so beside a steep edge they take in its tail.", "These states are calculated without spin–orbit coupling, which would split Ir 5d."], "caution": "Some of these results are doubtful; see the notes after them.", "values": {"filled_shells": {"Ir 5d": {"electrons_per_atom": 8.4, "centre_eV": -3.08, "lower_mark_eV": -5.3, "upper_mark_eV": -1.2}, "Si 3p": {"electrons_per_atom": 2.9, "centre_eV": -4.78, "lower_mark_eV": -6.8, "upper_mark_eV": -1.7}}, "states_at_the_fermi_level_per_eV_per_atom": 0.37, "mean_states_per_eV_per_atom_in_ranges_from_the_fermi_level": {"−1.5 to 0 eV": 0.4, "−0.3 to 0 eV": 0.41, "0 to 0.3 eV": 0.35, "0 to 1.5 eV": 0.32}, "shares_at_the_fermi_level_percent": {"Ir 5d": 46, "Si 3p": 14, "the rest": 40}, "states_at_the_fermi_level_per_eV_per_atom_of_its_element": {"Ir 5d": 0.42, "Si 3p": 0.26}}, "structure": {"cell": {"a": 3.659, "b": 5.501, "c": 8.225}, "sites": [["Mg", "4i", 0, 0, 0.2955], ["Ir", "4g", 0, 0.2619, 0], ["Si", "2b", 0, 0.5, 0.5]], "relaxed_in": "r²SCAN", "starting_structure": "a calculated one from the Alexandria database"}, "ground_state": {"method": "r²SCAN", "program": "our DFT code", "energy_above_hull_meV_per_atom": 12, "magnetic_order": "none"}, "notes_on_the_results": {"notes": ["Within 1.5 eV of the Fermi level the density of states, per eV and atom and averaged over about 0.1 eV, is highest (0.75) at the lower end of that range. Within 1.5 eV of the Fermi level it is lowest (0.21) at −1.05 eV.", "The rest of the states lies in shells that aren't named, such as most elements' outer s, or in no orbital, as between the atoms. At the Fermi level it is so large that the named shells are a poor description. Most metals' empty p shells aren't projected on, so their neighbours' counts and shares take in part of that weight.", "The remaining notes are on the crystal's structure and ground state.", "The crystal lies 12 meV per atom above another structure of this formula, one from our own calculations in space group C2/m."]}, "run_times": {"this_property": ["Our DFT code, r²SCAN single point with density of states (5 atoms, 12×12×12 k-mesh, 22×22×22 k-mesh for the density of states): 24 s on 16 vCPUs (AMD EPYC)."]}}